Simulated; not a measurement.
{"formula": "BiNb3(PO4)6", "space_group": "R3", "property": "large polarons", "method": {"name": "r²SCAN, by Fröhlich's model and Feynman's solution of it, from the band masses, the Born charges and the vibrations at Γ", "program": "dft", "known_error": "In our tests on six simple semiconductors and halides, the electrons' coupling lay within 20% of the value that follows from measurements in five (listed by Devreese, arXiv:cond-mat/0004497) and was half of it in CuCl (whose measured phonon we took from memory), and holes, edges of d or f bands and compounds of Pb, Bi or Po weren't tested."}, "notes": ["Spin–orbit coupling is left out. Where an edge is made of the levels of Bi, other than s levels, it can change that carrier's mass severalfold, and the other values change with the mass.", "Masses are in electron masses, at the polar phonons' energy from each band edge, and α is the Fröhlich coupling. The model leaves out short-range forces, which can trap a carrier whatever its α.", "Here k is in the reciprocal vectors of the cell that is given."], "values": {"electron_frohlich_coupling": null, "electron_polaron_binding_meV": null, "electron_polaron_mass_m_e": null, "hole_frohlich_coupling": 11.6, "hole_polaron_binding_meV": null, "hole_polaron_mass_m_e": null, "mean_longitudinal_polar_phonon_meV": 85}, "structure": {"cell": {"a": 8.758, "c": 22.459}, "sites": [["Bi", "3a", 0, 0, -0.0001], ["Nb", "3a", 0, 0, 0.2231], ["Nb", "3a", 0, 0, 0.5047], ["Nb", "3a", 0, 0, 0.7228], ["P", "9b", 0.0457, 0.3791, 0.7817], ["P", "9b", 0.0783, 0.6922, 0.2803], ["O", "9b", 0.0231, 0.2037, 0.4608], ["O", "9b", 0.021, 0.8328, 0.2747], ["O", "9b", 0.0599, 0.2111, 0.7702], ["O", "9b", 0.0666, 0.2326, 0.0628], ["O", "9b", 0.1579, 0.7494, 0.6148], ["O", "9b", 0.1577, 0.4712, 0.8376], ["O", "9b", 0.1907, 0.7202, 0.2248], ["O", "9b", 0.1959, 0.7358, 0.3363]], "relaxed_in": "r²SCAN", "starting_structure": "a guess, made by putting other elements into another crystal's structure, and relaxing or resizing it with learned potentials"}, "ground_state": {"method": "r²SCAN", "program": "dft", "energy_above_hull_meV_per_atom": 0, "magnetic_order": "none"}, "notes_on_the_results": {"notes": ["ε∞ is 3.41 and ε₀ is 11.9, and 1/ε∞ − 1/ε₀, as a mean over directions, is 0.209. The longitudinal polar modes that screen most lie between 50 and 152 meV. One mean stands for them only roughly.", "Electrons, at the zone-boundary point k = (0, 0, 1.5): the conductivity mass is 11, and α uses ⟨√m⟩² = 7.4. Summed over the polar modes, α is 7.50, and with a mean phonon of 84 meV the length √(ħ/2mω) is 2.5 Å. The polaron is bound by 750 meV, and its mass is 290. With the band's anisotropy, the coupling adds to the polaron's mass, to first order, as α = 8.38 would in a round band. By direction and band, the masses run from about 3.9 to 21 or more, so one mass stands for them only roughly. The polaron's binding and mass are unsure, since so strongly coupled a carrier may well trap itself and hop, which a large polaron's model doesn't describe. The conductivity mass and the polaron's mass are unsure, since they depend on how the band is interpolated and averaged between the calculated directions. None of these numbers for the electrons counts as a value, since in some directions their band turns back short of the energy at which its mass is fitted, so that the fitted masses jump from one direction to the next, and since in r²SCAN another valley, or a flat stretch of the band, lies within 0.05 eV of their edge, and the model leaves that out.", "Holes, at Γ: the conductivity mass is 27, and α uses ⟨√m⟩² = 18. Summed over the polar modes, α is 11.61, and with a mean phonon of 85 meV the length √(ħ/2mω) is 1.6 Å. The polaron is bound by 1450 meV, and its mass is 6600. By direction and band, the masses run from about 9.3 to 76 or more, so one mass stands for them only roughly. The polaron's binding and mass count as no value, since so strongly coupled a carrier may well trap itself and hop, which a large polaron's model doesn't describe. The conductivity mass and the polaron's mass are unsure, since they depend on how the band is interpolated and averaged between the calculated directions.", "Each band within 0.12 eV of an edge is calculated out to 0.4 Å⁻¹ from it, and interpolated smoothly between the calculated directions. The conductivity mass is from the carriers' mean squared speed in those bands, by Boltzmann's weights. Their kT is set to two fifths of the phonons' energy, so that a parabolic band's current would be carried at that energy.", "For the coupling and the range of masses, a band is taken as a parabola in each direction, which understates α and the polaron's mass where it flattens further out. Where it doesn't reach the phonons' energy, the parabola is fitted where it comes nearest to that, and is rough. In the coupling, a split-off band counts by its Boltzmann factor at 300 K, or is left out if it's over 0.04 eV away and flat in some direction. A polaron's mass is the conductivity mass times the factor that Feynman's whole solution gives for the ellipsoid that best fits its band.", "The remaining notes are on the crystal's structure and ground state.", "Without spin–orbit coupling, a wide gap in r²SCAN of an oxide of Bi is typically within about 10% of the measured edge of absorption."]}, "run_times": {"this_property": ["r²SCAN DFPT Γ-point phonons, permittivity and Born charges with their ground state (34 atoms, 3×3×3 k-mesh, further k-points of its own for the field's response): 78 s on 16 vCPUs (AMD EPYC).", "r²SCAN single point with band energies, 2 runs (34 atoms, 25 k-points, bands at 77 k-points): 27 to 51 s each on 16 vCPUs.", "Together these used 42 vCPU-minutes."]}}